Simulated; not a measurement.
{"property": "hyperfine couplings of a paramagnetic defect, as ESR and ENDOR would see them", "host": "θ-Al₂O₃", "formula": "Al2O3", "defect": "N on a site of O next to a vacancy of Al", "symbol": "N_O–v_Al", "charge": -3, "spin_S": "1/2", "lies_on": "site 1 of Al's 2 kinds (4 O at a mean 1.77 Å in the crystal) and site 1 of O's 3 kinds (3 Al at a mean 1.83 Å in the crystal)", "method": "Every coupling is calculated by DFT, and not measured, in the plane-wave PAW program VASP 6.6.1 (a patched build), with the tensors as in Szász, Hornos, Marsman and Gali (Phys. Rev. B 88, 075202). Each is under its method's name: the screened hybrid HSE06; DD-PBE0, an unscreened hybrid with a share of 1/ε∞ = 0.332 of exact exchange (with ε∞ from r²SCAN in our DFT code); the meta-GGA r²SCAN; or the GGA PBEsol. With less exact exchange a trapped carrier tends to spread further. The cell has 190 sites, on r²SCAN's lattice from our DFT code, with the Γ point alone, a cutoff of 400 eV and the PAW files Al_GW, N and O. The starting structure and the spin came from an earlier search over sites, shapes and spins, in r²SCAN and HSE06 in our DFT code. HSE06 relaxed it at that spin, aiming at forces under 0.05 eV/Å. Each method was then made self-consistent at that one structure and spin, from HSE06's orbitals. The contact term includes VASP's perturbative term for the core's polarisation at N and O, which VASP finds with a GGA's potential in every method. It leaves out the frozen core's polarisation at Al. The calculation is scalar-relativistic, with no spin–orbit coupling, and so has no g shift and no orbital term. It has no vibrations either. Nuclear spins, moments and abundances are from EasySpin's table, after Stone (IAEA INDC(NDS)-0658 and 0650).", "lab_check": "For nuclei other than transition-metal guests' own, the method passed its check against 73 measured couplings of 45 centres: HSE06's median error in a coupling's size was 7%, with 65 within 30%. DD-PBE0's was 7%, r²SCAN's 10% and PBEsol's 19%. HSE06's median error in 16 measured quadrupole couplings' sizes was 8%, and 58 of 71 centres had the point group of their source's model. Signs weren't checked, and many of the measured values were read from abstracts or from others' tables. Another 8 measured centres have no finished calculation.", "known_error": "In tests in HSE06 on a few centres, the largest coupling of the atom with the most spin changed by up to 7% in a cell twice as large (5 centres, in SiC, AlN, Si₃N₄ and HfO₂), by up to 3% with a higher cutoff and finer grids (9 centres), and by under 1% when relaxed further (10). In the first two of those tests, weaker couplings changed by up to 11% and 6%. All of those were at the Γ point. For five more centres in smaller cells of InGaZnO₄, In₂O₃ and ZnO, three of them at a mean-value point, the higher cutoff and finer grids changed none by over 4%. In narrower gaps the spin reaches further, and the errors are larger: for Se⁺ in Si, in PBEsol, 512 sites on a mesh changed the nearest Si's coupling by about 20%, and a weaker one by over a factor of two. Each PAW file was tested on a few small radicals or free ions, against all-electron X2C in PySCF in the same functional, with the coupling's operator by our own code. Each isotope below has VASP's error in a for the worst test with s-like spin, and for the worst with pure p or d spin, whose a comes from polarisation alone, where there was such a test. Those errors are percentages of the all-electron HSE06 value, and a positive one lies on the side away from zero. With p or d spin, much of r²SCAN's and PBEsol's difference from HSE06 in a is this error in the core's treatment, so b and the atoms' spins compare the functionals more fairly. The field gradients weren't tested in that way. Quadrupole couplings of B, Zn, Ga, Ge and In may be somewhat off. Searching 61 defects again, with three times the random moves, found a lower state at 7 of their 183 stable charges (4%).", "definitions": "Couplings are for H = S·A·I, with the state's whole spin S, and include the sign of the isotope's magnetic moment. The isotropic part a is the contact term. The axial part b is half of the dipolar principal value of largest size, so an axial tensor has a + 2b along its axis and a − b across it. At g = 2, 28.0 MHz splits a line by 1 mT. Vzz is the electric field gradient's principal value of largest size, and η is |Vxx − Vyy|/|Vzz|. In the methods other than HSE06, b and Vzz are from the principal values whose axes lie nearest to HSE06's. An atom's spin is the net spin, in electrons, of all the space that is nearer to it than to any other atom, so a vacancy's is shared among its neighbours. The parts by angular momentum are those within its PAW sphere, which misses much of a diffuse orbital and can take in some of a neighbour's. Places are in Å from the defect's middle. They and the axes are in the Cartesian frame of the primitive cell below. A small v is a vacancy.", "notes": ["The quadrupole coupling of Al may be somewhat too small, through its PAW file."], "structure_in_HSE06": {"in_words": "One Al lies between the sites, with 6 O at 1.84 to 1.97 Å. One Al lies between the sites, with 6 O at 1.80 to 2.08 Å. One N lies 0.65 Å from a 3-fold site of O, with 4 Al at 1.92 to 2.47 Å and 2 O at 2.46 to 2.48 Å. A 4-fold site of Al is empty, 1.68 Å from the Al, 4.51 Å from the Al and 2.19 Å from the N. A 4-fold site of Al is empty, 4.39 Å from the Al and 1.58 Å from the Al. A 4-fold site of Al is empty, 1.81 Å from the Al, 1.92 Å from the Al and 5.68 Å from the N. A host's atom between the sites, with an empty site beside it, has sometimes just swung aside, with its bonds whole.", "atoms_as_element_x_y_z_spin": ["Al -0.72 0.00 0.58 0.00", "Al 0.01 0.01 -2.38 0.00", "N 0.93 0.00 4.08 0.90", "O -0.40 -1.31 -0.82 0.00", "O -0.41 1.31 -0.82 0.00", "O 1.66 0.00 -1.64 0.00", "O -1.07 1.40 1.72 0.01", "O -1.06 -1.43 1.72 0.01", "O 0.21 -1.42 -3.51 0.00", "O 0.21 1.45 -3.52 0.00", "O -1.75 0.01 -2.90 0.00", "O 1.19 0.00 0.78 0.01", "O -2.68 0.00 0.31 0.00", "Al 0.09 -1.47 4.98 0.00", "Al 0.08 1.45 5.00 0.00", "O 2.69 -0.01 -4.72 0.00", "Al 2.94 1.38 4.33 0.00", "O 1.87 -1.53 5.76 0.03", "Al 2.95 -1.39 4.33 0.00", "O 1.87 1.54 5.77 0.03", "O -0.14 0.00 6.41 0.02"]}, "spin_on_all_atoms_by_element": {"HSE06": {"Al": 0.0, "N": 0.9, "O": 0.1}, "DD-PBE0": {"Al": 0.0, "N": 0.91, "O": 0.1}, "r²SCAN": {"Al": -0.01, "N": 0.9, "O": 0.11}, "PBEsol": {"Al": 0.0, "N": 0.86, "O": 0.13}}, "isotopes": {"¹⁴N": {"I": "1", "γ/2π_MHz/T": 3.078, "Q_barn": 0.02044, "natural_abundance_percent": 99.632, "tests_on_radicals": {"with s-like spin": {"all_electron_a_in_HSE06_MHz": 127, "VASP's_error_percent": {"HSE06": 2, "r²SCAN": 13, "PBEsol": 5}}, "with pure p spin": {"all_electron_a_in_HSE06_MHz": 26.2, "VASP's_error_percent": {"HSE06": 6, "r²SCAN": 67, "PBEsol": 22}}, "VASP's_error_in_b_in_HSE06_percent": 3}}, "²⁷Al": {"I": "5/2", "γ/2π_MHz/T": 11.103, "Q_barn": 0.1466, "natural_abundance_percent": 100.0, "tests_on_radicals": {"with s-like spin": {"all_electron_a_in_HSE06_MHz": 640, "VASP's_error_percent": {"HSE06": -1, "r²SCAN": -5, "PBEsol": 0}}, "with pure p spin": {"all_electron_a_in_HSE06_MHz": -118, "VASP's_error_percent": {"HSE06": 4, "r²SCAN": 11, "PBEsol": -4}}, "VASP's_error_in_b_in_HSE06_percent": 0}}, "¹⁷O": {"I": "5/2", "γ/2π_MHz/T": -5.774, "Q_barn": -0.0256, "natural_abundance_percent": 0.038, "tests_on_radicals": {"with s-like spin": {"all_electron_a_in_HSE06_MHz": -275, "VASP's_error_percent": {"HSE06": 3, "r²SCAN": 15, "PBEsol": 6}}, "with pure p spin": {"all_electron_a_in_HSE06_MHz": -58.8, "VASP's_error_percent": {"HSE06": 5, "r²SCAN": 69, "PBEsol": 19}}, "VASP's_error_in_b_in_HSE06_percent": 2}}}, "about_the_shells": "No symmetry was imposed on the runs. The approximate point group has those of the crystal's operations that keep the nearby atoms within 0.07 Å (0.2 Å in a flexible network, if its bonds match), and the main spins and their couplings within 15%, in HSE06 or on a mesh if one was run. Spins and tensors are averaged over it, since the supercell and its k-point often have less symmetry than the defect. Where they split like nuclei by more than that, the group found is too low. A shell is the nuclei of one element that lie about as far from the defect's middle and whose principal values match within about 5% of the largest, by symmetry or by chance. Its values are their mean, and its place, neighbours and axis are those of one of them. Only the defect's own atoms, those with the most spin and the most strongly coupled are given, and none that lies nearly as close to the defect's image in the next cell. The values are for one frozen structure, whose spin can be gathered on fewer atoms than ESR finds. A real centre that hops or tunnels between like distortions shows their average, and one on another of the host's sites may differ.", "approximate_point_group": "Cs", "shells": [{"nucleus": "¹⁴N", "count": 1, "role": "the defect's own and the one with the most spin in HSE06", "place_Å": "0.93 0.00 4.08", "neighbours": "2 Al at 1.92 Å", "spin_on_each_atom": {"HSE06": 0.899, "DD-PBE0": 0.907, "r²SCAN": 0.896, "PBEsol": 0.861}, "spin_in_its_sphere_in_HSE06": {"s": 0.024, "p": 0.565}, "isotropic_a_MHz": {"HSE06": 34.5, "DD-PBE0": 36.9, "r²SCAN": 60.2, "PBEsol": 28.3}, "core's_part_of_a_in_HSE06_MHz": -40.6, "axial_b_MHz": {"HSE06": 40.2, "DD-PBE0": 40.3, "r²SCAN": 40.6, "PBEsol": 38.2}, "principal_values_in_HSE06_MHz": [115, -6.05, -5.31], "axis_of_b_in_HSE06": "0.27 0.00 0.96", "quadrupole_coupling_eQVzz/h_MHz": {"HSE06": 5.17, "DD-PBE0": 5.19, "r²SCAN": 5.16, "PBEsol": 4.96}, "η_in_HSE06": 0.19}, {"nucleus": "²⁷Al", "count": 1, "role": "the defect's own", "place_Å": "-0.72 0.00 0.58", "from_the_nearest_atom_with_the_most_spin_Å": 3.87, "neighbours": "6 O at 1.84 to 1.97 Å", "spin_on_each_atom": {"HSE06": 0.0, "DD-PBE0": 0.0, "r²SCAN": 0.0, "PBEsol": 0.0}, "isotropic_a_MHz": {"HSE06": -0.08, "DD-PBE0": -0.09, "r²SCAN": -0.04, "PBEsol": -0.06}, "axial_b_MHz": {"HSE06": 0.39, "DD-PBE0": 0.39, "r²SCAN": 0.4, "PBEsol": 0.38}, "principal_values_in_HSE06_MHz": [0.7, -0.47, -0.46], "axis_of_b_in_HSE06": "0.44 0.00 0.90", "quadrupole_coupling_eQVzz/h_MHz": {"HSE06": 5.13, "DD-PBE0": 5.15, "r²SCAN": 4.9, "PBEsol": 5.04}, "η_in_HSE06": 0.7}, {"nucleus": "²⁷Al", "count": 1, "role": "the defect's own", "place_Å": "0.01 0.01 -2.38", "from_the_nearest_atom_with_the_most_spin_Å": 6.52, "neighbours": "6 O at 1.80 to 2.08 Å", "spin_on_each_atom": {"HSE06": 0.0, "DD-PBE0": 0.0, "r²SCAN": 0.0, "PBEsol": 0.0}, "isotropic_a_MHz": {"HSE06": 0.01, "DD-PBE0": 0.0, "r²SCAN": 0.0, "PBEsol": 0.01}, "axial_b_MHz": {"HSE06": 0.07, "DD-PBE0": 0.07, "r²SCAN": 0.07, "PBEsol": 0.07}, "principal_values_in_HSE06_MHz": [0.14, -0.07, -0.05], "axis_of_b_in_HSE06": "0.13 0.00 0.99", "quadrupole_coupling_eQVzz/h_MHz": {"HSE06": -12.3, "DD-PBE0": -12.4, "r²SCAN": -11.8, "PBEsol": -11.9}, "η_in_HSE06": 0.51}, {"nucleus": "²⁷Al", "count": 2, "place_Å": "0.09 -1.47 4.98", "from_the_nearest_atom_with_the_most_spin_Å": 1.92, "neighbours": "5 O at 1.87 to 2.06 Å and 1 N at 1.92 Å", "spin_on_each_atom": {"HSE06": 0.001, "DD-PBE0": 0.001, "r²SCAN": -0.001, "PBEsol": 0.002}, "spin_in_its_sphere_in_HSE06": {"s": -0.003, "p": -0.002, "d": 0.003}, "isotropic_a_MHz": {"HSE06": -29.8, "DD-PBE0": -30.6, "r²SCAN": -31.1, "PBEsol": -29.6}, "axial_b_MHz": {"HSE06": 2.25, "DD-PBE0": 2.24, "r²SCAN": 2.12, "PBEsol": 2.18}, "principal_values_in_HSE06_MHz": [-32.2, -31.8, -25.2], "axis_of_b_in_HSE06": "0.56 0.82 -0.10", "quadrupole_coupling_eQVzz/h_MHz": {"HSE06": -6.94, "DD-PBE0": -7.03, "r²SCAN": -6.71, "PBEsol": -6.72}, "η_in_HSE06": 0.38}, {"nucleus": "¹⁷O", "count": 2, "place_Å": "1.87 -1.53 5.76", "from_the_nearest_atom_with_the_most_spin_Å": 2.46, "neighbours": "4 Al at 1.80 to 2.03 Å", "spin_on_each_atom": {"HSE06": 0.029, "DD-PBE0": 0.027, "r²SCAN": 0.03, "PBEsol": 0.035}, "spin_in_its_sphere_in_HSE06": {"s": 0.002, "p": 0.022}, "isotropic_a_MHz": {"HSE06": -17.1, "DD-PBE0": -17.5, "r²SCAN": -17.7, "PBEsol": -15.0}, "core's_part_of_a_in_HSE06_MHz": 3.58, "axial_b_MHz": {"HSE06": -5.21, "DD-PBE0": -5.0, "r²SCAN": -5.58, "PBEsol": -6.16}, "principal_values_in_HSE06_MHz": [-27.5, -11.9, -11.8], "axis_of_b_in_HSE06": "-0.41 0.72 -0.56", "quadrupole_coupling_eQVzz/h_MHz": {"HSE06": 1.15, "DD-PBE0": 1.17, "r²SCAN": 1.11, "PBEsol": 1.02}, "η_in_HSE06": 0.64}, {"nucleus": "¹⁷O", "count": 1, "place_Å": "-0.14 0.00 6.41", "from_the_nearest_atom_with_the_most_spin_Å": 2.56, "neighbours": "4 Al at 1.78 to 2.06 Å", "spin_on_each_atom": {"HSE06": 0.019, "DD-PBE0": 0.018, "r²SCAN": 0.02, "PBEsol": 0.022}, "spin_in_its_sphere_in_HSE06": {"s": 0.002, "p": 0.014}, "isotropic_a_MHz": {"HSE06": -12.4, "DD-PBE0": -12.6, "r²SCAN": -13.6, "PBEsol": -11.2}, "core's_part_of_a_in_HSE06_MHz": 2.16, "axial_b_MHz": {"HSE06": -3.39, "DD-PBE0": -3.29, "r²SCAN": -3.63, "PBEsol": -3.78}, "principal_values_in_HSE06_MHz": [-19.2, -9.06, -9.0], "axis_of_b_in_HSE06": "-0.38 0.00 0.92", "quadrupole_coupling_eQVzz/h_MHz": {"HSE06": -0.99, "DD-PBE0": -0.97, "r²SCAN": -0.94, "PBEsol": -0.94}, "η_in_HSE06": 0.23}, {"nucleus": "²⁷Al", "count": 1, "place_Å": "-1.47 -0.01 7.60", "from_the_nearest_atom_with_the_most_spin_Å": 4.25, "neighbours": "4 O at 1.75 to 1.78 Å", "spin_on_each_atom": {"HSE06": 0.002, "DD-PBE0": 0.002, "r²SCAN": 0.002, "PBEsol": 0.003}, "spin_in_its_sphere_in_HSE06": {"s": 0.001, "p": 0.001}, "isotropic_a_MHz": {"HSE06": 5.95, "DD-PBE0": 5.58, "r²SCAN": 6.78, "PBEsol": 7.55}, "axial_b_MHz": {"HSE06": 0.74, "DD-PBE0": 0.71, "r²SCAN": 0.78, "PBEsol": 0.83}, "principal_values_in_HSE06_MHz": [7.42, 5.26, 5.17], "axis_of_b_in_HSE06": "0.81 0.00 -0.59", "quadrupole_coupling_eQVzz/h_MHz": {"HSE06": 5.12, "DD-PBE0": 5.15, "r²SCAN": 4.91, "PBEsol": 5.03}, "η_in_HSE06": 0.27}, {"nucleus": "²⁷Al", "count": 2, "place_Å": "2.95 -1.39 4.33", "from_the_nearest_atom_with_the_most_spin_Å": 2.47, "neighbours": "4 O at 1.76 to 1.83 Å", "spin_on_each_atom": {"HSE06": -0.004, "DD-PBE0": -0.004, "r²SCAN": -0.005, "PBEsol": -0.004}, "spin_in_its_sphere_in_HSE06": {"s": -0.001, "p": -0.001, "d": -0.001}, "isotropic_a_MHz": {"HSE06": -5.35, "DD-PBE0": -5.27, "r²SCAN": -5.23, "PBEsol": -6.16}, "axial_b_MHz": {"HSE06": 0.66, "DD-PBE0": 0.66, "r²SCAN": 0.61, "PBEsol": 0.61}, "principal_values_in_HSE06_MHz": [-6.14, -5.89, -4.03], "axis_of_b_in_HSE06": "0.82 -0.57 0.06", "quadrupole_coupling_eQVzz/h_MHz": {"HSE06": -9.54, "DD-PBE0": -9.62, "r²SCAN": -9.25, "PBEsol": -9.26}, "η_in_HSE06": 0.69}], "agreement_between_methods": {"about": "Each is against HSE06. The overlap is 1 − Σ|s − s′|/Σ(|s| + |s′|) over all atoms, and is 1 where their spins are the same. The counts and the mean are over the shells above that have a principal value of 5 MHz or more in HSE06, and the mean is of the changes' sizes, in the principal value whose axis lies nearest to that of HSE06's largest.", "DD-PBE0": {"overlap_of_the_atoms'_spins": 0.99, "shells_with_the_same_sign_of_a": "6 of 6", "same_strongest_shell": true, "mean_change_in_the_largest_principal_value_percent": 2}, "r²SCAN": {"overlap_of_the_atoms'_spins": 0.99, "shells_with_the_same_sign_of_a": "6 of 6", "same_strongest_shell": true, "mean_change_in_the_largest_principal_value_percent": 9}, "PBEsol": {"overlap_of_the_atoms'_spins": 0.96, "shells_with_the_same_sign_of_a": "6 of 6", "same_strongest_shell": true, "mean_change_in_the_largest_principal_value_percent": 8}}, "host_crystal": {"space_group": "C2/m", "primitive_cell_Å": ["0.0000 2.9100 0.0000", "-1.3533 0.0000 5.4554", "5.9045 -1.4550 -0.0128"], "supercell_matrix": [[4, -1, 0], [1, -1, -2], [3, 2, 1]], "nearest_image_Å": 12.9}, "run_times": ["a rough start in PBEsol or PBEsol+U, an HSE06 relaxation, and the couplings in HSE06 and then in the three other methods, in VASP (189 atoms): 3,725 s on 16 vCPUs (AMD EPYC)."]}